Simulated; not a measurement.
{"formula": "Hf2TiPd2Al5", "space_group": "P4/mbm", "property": "electric field gradients and quadrupole couplings", "method": {"name": "r²SCAN", "program": "our DFT code", "known_error": "In our tests on 74 crystals, 83 quadrupole couplings of various elements lay typically 10% from the measured ones, and within 25% four times in five, though small ones can be far off."}, "notes": ["The gradients are for atoms at rest. Vzz is the tensor's principal value of largest size. A coupling is the size of eQVzz/h, for the isotope's tabulated quadrupole moment Q (Stone, IAEA, INDC(NDS)-0833, 2021). A site's number counts its element's sites in the structure's order.", "Spin–orbit coupling is left out, which can move the gradients at and beside Hf. In our tests it moved some heavy elements' by next to nothing, and Bi's in Bi₂Se₃ by over half.", "The gradient at Pd is what is left of large parts that cancel. In our repeats of gradients over 0.3 × 10²¹ V/m² that passed our other checks, our DFT code's and VASP's sizes differed by over a quarter at 3 of 36 sites of Pd and 12 of 55 of Pt."], "caution": "Some of these results are doubtful; see the notes after them.", "values": {"sites": {"Hf": {"Vzz_1e21_V_per_m2": -20.4, "asymmetry": 0.97, "isotope": "177Hf", "quadrupole_coupling_size_MHz": 1660, "highest_NQR_line_MHz": 320}, "Ti": {"Vzz_1e21_V_per_m2": 1.08, "asymmetry": 0.0, "isotope": "49Ti", "quadrupole_coupling_size_MHz": 6.44, "highest_NQR_line_MHz": 1.38}, "Pd": {"Vzz_1e21_V_per_m2": 5.55, "asymmetry": 0.55, "isotope": "105Pd", "quadrupole_coupling_size_MHz": 88.6, "highest_NQR_line_MHz": 25.2}, "Al1": {"Vzz_1e21_V_per_m2": -2.05, "asymmetry": 0.92, "Vzz_axis": "along c", "isotope": "27Al", "quadrupole_coupling_size_MHz": 7.28, "highest_NQR_line_MHz": 1.95}, "Al2": {"Vzz_1e21_V_per_m2": -1.71, "asymmetry": 0.47, "Vzz_axis": "along c", "isotope": "27Al", "quadrupole_coupling_size_MHz": 6.08, "highest_NQR_line_MHz": 1.75}}}, "structure": {"cell": {"a": 9.081, "c": 4.076}, "sites": [["Hf", "4g", 0.1808, 0.6808, 0], ["Ti", "2a", 0, 0, 0], ["Pd", "4g", 0.3823, 0.8823, 0], ["Al", "2c", 0, 0.5, 0.5], ["Al", "8j", 0.0573, 0.2057, 0.5]], "relaxed_in": "r²SCAN", "starting_structure": "a calculated one from the Alexandria database"}, "ground_state": {"method": "r²SCAN", "program": "our DFT code", "energy_above_hull_meV_per_atom": 90, "magnetic_order": "none"}, "notes_on_the_results": {"notes": ["By Löwdin's projections, Al1's p orbital along the axis of Vzz holds 0.93 electrons, and the two across it 0.77 each on average; Al2's p orbital along the axis of Vzz holds 0.94 electrons, and the two across it 0.75 each on average. These counts move charge from anions to cations, so they compare only between sites with like neighbours, and to about 0.03 electron. In our tests an imbalance of under 0.2 electron followed the gradient poorly.", "At Hf, Ti and Pd, a coarser mesh of k-points may change the gradient by up to a quarter, or by 0.04 × 10²¹ V/m² where it is small.", "Where the asymmetry is near 1, Vzz's sign and axis say little."]}, "run_times": {"this_property": ["Our DFT code, r²SCAN single point with electric field gradients, 2 runs (20 atoms): 10 s (256 k-points) and 21 s (550 k-points) on 16 vCPUs.", "Our DFT code, r²SCAN single point (20 atoms, 256 k-points): 22 s on 16 vCPUs (Intel Xeon).", "Together these used 14 vCPU-minutes."]}}